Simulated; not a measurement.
{"title": "The binding of N–S pairs in Mo", "host": {"structure": "body-centred cubic", "space_group": "Im-3m (229)", "sites_in_the_supercell": 108, "its_shortest_side_Å": 13.4}, "method": "Plane-wave PAW DFT in VASP 6.6.1, at 0 K and with no zero-point energy, in one periodic supercell of the ideal crystal. The learned potential PET-MAD proposed starts, and r²SCAN relaxed them. PBEsol and RPBE are single points on those structures, scaled to each one's own volume, and might themselves prefer others. All three share r²SCAN's corrections for a denser k-mesh and for elastic images. Relaxations were at a fixed lattice, at 420 eV on a 2×2×2 Γ-centred mesh. The pairs' began shaken, and any symmetry that they nearly ended with was then made exact. The guests' values are from final single points at 500 eV, on a 3×3×3 Γ-centred mesh, with Gaussian smearing of 0.2 eV extrapolated to none. The denser mesh is 5×5×5 Γ-centred, with r²SCAN's density held, so VASP warns of its stress and forces, which aren't used. The potential relaxed 57 placings of the pair, and r²SCAN 4 of those: the nearest few, and the potential's lowest. So a lower form, or a bound one further apart, can have been missed. Of the forms that the potential's lowest led to, 1 lay over 0.12 eV above r²SCAN's lowest at the relaxations' settings, and went no further. Sites are compared without the correction for images, with a replaced atom going to the bulk. No run with a guest had spin.", "definitions": "A binding energy is the total energy of the two lone guests' cells, less that of the pair's cell and the perfect one, so it's positive where they attract. It's corrected for each cell's elastic energy with its periodic images, by point dipoles in an anisotropic continuum, from r²SCAN's stresses and stiffness in all three methods. Each guest is on the site that r²SCAN found lowest for it alone, of those listed as tried, and may shift in a pair. Only the lowest place of each sort is given, and another, such as a second kind of void, can lie within 0.03 eV. The host lacks only the atoms that the guests replace. No further vacancy, antisite or third guest takes part, and nothing precipitates, though any of those may lie far lower. Spins are collinear, with no spin–orbit coupling. A relaxation volume is that by which the free crystal would swell, and a moment is that in the atom's own sphere. A guest's neighbours are the host's atoms up to 0.35 Å beyond its nearest. A lone guest's offset of under 0.1 Å from its site may only be left from a shaken start.", "lab_check": "Pairs of a substitutional and an interstitial guest missed our mark against measurements. For O with Ti, V and Ta in Nb, r²SCAN binds too weakly by 0.19, 0.14 and 0.24 eV (27, 25 and 80%), so its mean error is 37% of their mean binding, where the mark was 30%. The signs and the order are right. Those measurements (Lauf and Altstetter, Acta Metall. 27, 1979) rest on a model of trapping in alloys of a few per cent. No other host, and no interstitial but O, was checked.", "known_errors": "The cell's size is probably the largest error. Going from 108 to 256 atoms moved r²SCAN's binding energy of the closest pair by 0.004 eV (2%) for Al–Al in Cu and 0.005 (10%) for Cu–Cu in Al, but by 0.08 (48%) for Ti–O in Al, whose greatest fell by 0.06 (60%). So one of under about 0.1 eV may be the cell's, even where the methods agree. Relaxing at the coarser settings can leave 0.02 eV, which is 20% of a weak binding of 0.1 eV. In five cases, denser meshes moved r²SCAN's by up to 0.024 eV (at most 14% of a case's largest), and the other two methods', with the shared correction, by up to 0.04 (at most 42%). In two, a higher cutoff with harder datasets moved them by up to 0.008 eV (5%). Those tests moved a lone guest's relaxation volume by up to 1.3 Å³ (20%). A harder search with the same potential, from another seed, found no lower pair in 6 of 6 cases. All these tests were in Al or Cu, but for one of the self-consistent mesh in Mo. Halving the smearing moves a binding energy by 0.005 eV on average (5% of a weak one), and by up to 0.025. No second code has repeated these values.", "host's_volume_per_atom_Å³": {"r²SCAN": 15.7, "PBEsol": 15.36, "RPBE": 16.04}, "lone_guests_in_r²SCAN": {"N": {"site": "between the sites", "other_sites_tried_eV_above_it": {"off-centre in a vacancy of Mo": 1.09}, "neighbours_Å": "2 Mo at 1.94, 4 Mo at 2.19", "Bader_charge": -1.51, "relaxation_volume_Å³": 8.0, "principal_elastic_dipoles_eV": [6.7, 6.7, 27.5]}, "S": {"site": "in place of Mo", "other_sites_tried_eV_above_it": {"between the sites": 2.58}, "neighbours_Å": "4 Mo at 2.60, 4 Mo at 2.85", "off_its_site_Å": 0.2, "Bader_charge": -1.04, "relaxation_volume_Å³": -2.4, "principal_elastic_dipoles_eV": [-4.3, -4.1, -4.1]}}, "pairs": [{"distance_Å": 2.4, "binding_energy_eV": {"r²SCAN": 1.082, "PBEsol": 0.993, "RPBE": 1.001}, "of_which_the_corrections_eV": {"for_images": -0.017, "to_the_densest_mesh": -0.076}, "r²SCAN": {"shared_neighbours": 0, "change_in_relaxation_volume_Å³": 0.3, "host's_largest_move_Å": 0.26, "N": {"neighbours_Å": "1 Mo at 1.99, 4 Mo at 2.16", "Bader_charge": -1.38}, "S": {"neighbours_Å": "4 Mo at 2.34, 1 Mo at 2.37", "off_its_site_Å": 0.98, "Bader_charge": -0.95}}}, {"distance_Å": 2.84, "binding_energy_eV": {"r²SCAN": 0.68, "PBEsol": 0.514, "RPBE": 0.61}, "of_which_the_corrections_eV": {"for_images": -0.003, "to_the_densest_mesh": -0.056}, "r²SCAN": {"shared_neighbours": 0, "change_in_relaxation_volume_Å³": 1.9, "host's_largest_move_Å": 0.35, "N": {"neighbours_Å": "2 Mo at 1.93, 1 Mo at 2.06, 1 Mo at 2.16, 1 Mo at 2.17", "Bader_charge": -1.43}, "S": {"neighbours_Å": "2 Mo at 2.42, 2 Mo at 2.69", "off_its_site_Å": 0.43, "Bader_charge": -1.0}}}, {"distance_Å": 3.66, "binding_energy_eV": {"r²SCAN": 0.277, "PBEsol": 0.242, "RPBE": 0.253}, "of_which_the_corrections_eV": {"for_images": -0.007, "to_the_densest_mesh": -0.049}, "r²SCAN": {"shared_neighbours": 0, "change_in_relaxation_volume_Å³": 0.5, "host's_largest_move_Å": 0.38, "N": {"neighbours_Å": "1 Mo at 1.93, 1 Mo at 1.94, 2 Mo at 2.13", "Bader_charge": -1.51}, "S": {"neighbours_Å": "2 Mo at 2.52, 2 Mo at 2.55", "off_its_site_Å": 0.31, "Bader_charge": -1.03}}}], "greatest_binding_energy_of_these_eV": {"r²SCAN": 1.082, "PBEsol": 0.993, "RPBE": 1.001}, "the_methods'_agreement": {"the_closest_form": "attracts in r²SCAN, PBEsol and RPBE", "each_method's_lowest_form": "attracts in r²SCAN, PBEsol and RPBE", "methods_that_prefer_another_form_than_r²SCAN's_by_over_0.02_eV": "none"}, "pairing_constant": {"about": "The number of pairs over the product of the lone guests' numbers, all three counted per host atom, in a dilute solution at equilibrium. It's summed over the listed forms that bind, each by its number of orientations, and has no vibrational or magnetic entropy, so it's good only to an order of magnitude at best. It's less sure where a lone guest rattles on its site, as F does in Cu, whose 24 orientations could as well count as one. The guests may not move fast enough to reach it.", "log10_at_100_°C": {"r²SCAN": 14.1, "PBEsol": 12.9, "RPBE": 13.0}, "log10_at_400_°C": {"r²SCAN": 7.6, "PBEsol": 7.0, "RPBE": 7.0}}, "atoms_near_r²SCAN's_lowest_pair_Å": "N 0.00 0.00 0.00; S 0.00 0.00 -2.40; Mo 0.00 0.00 1.99; Mo -1.52 1.52 0.12; Mo -1.52 -1.52 0.12; Mo 1.52 -1.52 0.12; Mo 1.52 1.52 0.12; Mo 1.60 1.60 -3.00; Mo -1.60 -1.60 -3.00; Mo -1.60 1.60 -3.00; Mo 1.60 -1.60 -3.00; Mo 0.00 0.00 -4.77; Mo 0.00 3.21 -1.42; Mo 3.21 0.00 -1.42; Mo -3.21 0.00 -1.42; Mo 0.00 -3.21 -1.42", "doubts": ["Some of these results are doubtful; see the notes after them."], "notes_on_the_results": {"doubts": ["r²SCAN's binding energy is still +0.28 eV in the farthest form, so further shells, and the guests' periodic images, may matter too."]}, "run_times": ["a reference's energy against its size, by r²SCAN in VASP (1 atoms): 62 s on 32 vCPUs (AMD EPYC).", "a reference's energy against its size, by PBEsol in VASP (1 atoms): 46 s on 32 vCPUs (AMD EPYC).", "a reference's energy against its size, by RPBE in VASP (1 atoms): 48 s on 32 vCPUs (AMD EPYC).", "a relaxation by r²SCAN at the quick settings, in VASP, 13 runs (108 to 109 atoms): 2,053 to 9,467 s each on 32 vCPUs (AMD EPYC, Intel Xeon).", "the strained host, for its stiffness, by r²SCAN in VASP, 6 runs (1 atoms): 311 to 1,766 s each on 32 vCPUs (AMD EPYC).", "tests of the perfect cell for a distortion and a moment, by r²SCAN in VASP (108 atoms): 12,443 s on 32 vCPUs (AMD EPYC).", "a single point by r²SCAN at the final settings, and on a denser mesh with its density held, in VASP, 9 runs (108 to 109 atoms): 4,574 to 17,244 s each on 32 vCPUs (AMD EPYC, Intel Xeon).", "a search with the learned potential PET-MAD, 9 runs: 26 to 155 s each on 8 vCPUs (AMD EPYC, Intel Xeon).", "a single point by PBEsol at the final settings, in VASP, 6 runs (108 to 109 atoms): 833 to 2,322 s each on 32 vCPUs (AMD EPYC, Intel Xeon).", "a single point by RPBE at the final settings, in VASP, 6 runs (108 to 109 atoms): 966 to 2,340 s each on 32 vCPUs (AMD EPYC, Intel Xeon)."]}